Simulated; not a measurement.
{"formula": "Bi2Te2S", "space_group": "R-3m", "property": "refractive index and optical absorption", "method": {"name": "r²SCAN+rVV10 by independent particles, moved to HSE06's gap, without excitons, local fields, phonons or spin–orbit coupling", "program": "dft", "known_error": "In our test on PbTe, whose gap spin–orbit coupling nearly closes, this method falsely made it a solar cell of 28% efficiency."}, "notes": ["Local fields would lower the index and the absorption most for light polarised perpendicular to its layers. In our tests on four layered semiconductors, that index less the one within the layers was 0.2 to 0.6 too high, so a large birefringence may be half the real one, and a small one many times too small or of the wrong sign. If p, d or f levels of Bi and Te form a band edge, spin–orbit coupling mixes them, which can shrink the spread between polarisations.", "The onsets share the error of HSE06's gap. In our tests on 56 compounds of Tl, Pb or Bi, HSE06 without spin–orbit coupling missed the measured gap by 0.5 eV on average, and was usually too wide.", "The remaining notes are on the crystal's structure and ground state.", "The ground state's two gaps alone don't show whether spin–orbit coupling has inverted the bands.", "Without spin–orbit coupling, the gap in r²SCAN+rVV10 of a compound of Pb, Bi or Po can be far wider than the real one, as it is in PbTe and Bi₂Te₃.", "With spin–orbit coupling a gap in r²SCAN+rVV10 is usually too narrow, unless the bands are inverted, so it needn't be nearer the real one than the gap without."], "caution": "Some of these results are doubtful; see the notes after them.", "values": {"refractive_index_at_long_wavelengths": 4.29, "electronic_permittivity": 18.4, "refractive_index_at_589_nm": 5.97, "refractive_index_at_589_nm_by_polarisation": {"across c": 6.29, "along c": 5.28}, "birefringence_at_long_wavelengths": 0.324, "birefringence_at_589_nm": 1.006, "abbe_number": null, "onset_of_direct_absorption_at_1_per_μm_eV": 1.2, "onset_above_band_gap_eV": 0.42, "onset_of_direct_absorption_at_10_per_μm_eV": 1.66, "direct_absorption_at_589_nm_per_μm": 32, "efficiency_of_an_ideal_solar_cell_0.5_μm_thick_by_direct_absorption_percent": 19.7}, "structure": {"cell": {"a": 4.256, "c": 30.54}, "sites": [["Bi", "6c", 0, 0, 0.3901], ["Te", "6c", 0, 0, 0.2185], ["S", "3a", 0, 0, 0]], "relaxed_in": "r²SCAN+rVV10", "starting_structure": "a measured one from the Crystallography Open Database"}, "ground_state": {"method": "r²SCAN+rVV10", "program": "dft", "energy_above_hull_meV_per_atom": 0, "magnetic_order": "none"}, "notes_on_the_results": {"notes": ["Spin–orbit coupling takes much of HSE06's gap, so this spectrum, which lacks it, may be far from the real one.", "Every transition is moved up by 0.19 eV, which makes the least direct gap 0.78 eV, as in HSE06. That is also its band gap.", "The transition across r²SCAN+rVV10's least direct gap, at Γ, is allowed: its Kane energy 2|p|²/m is 1.0 eV, as a mean over polarisations (0.00 across c and 3.0 along c).", "Direct absorption that is under 1 per μm, but can still matter in a thick piece, begins at the least direct gap of 0.78 eV.", "Some polarisation reaches 1 per μm at 1.06 eV, and at 1.24 eV all of them do, a spread of 0.18 eV. By axis, it is first reached at 1.24 eV across c and 1.06 eV along c.", "Up to 8 eV, the mean ε₂, smoothed, has a peak of 40 at 3.0 eV.", "Light of 589 nm lies above the direct gap, so the index there is the real part of a complex one, which we haven't tested and which can change fast with the wavelength. The mean index doesn't rise from 656 nm to 486, where it is 5.73 and 5.72, so it has no Abbe number.", "Sunlight (AM1.5G) offers 55.5 mA/cm² above the band gap of 0.78 eV, of which a film 500 nm thick on a mirror, with no reflection at its front, absorbs 43.1. With only the radiative loss of a perfect absorber with that gap, a film's efficiency would be 19.7%.", "Spin–orbit coupling, which is left out, narrows the least direct gap by 0.61 eV, and may move the onsets by as much. A solar cell's efficiency could be far from this one.", "Spin–orbit coupling may invert these bands, which would make this spectrum's edge false.", "The remaining notes are on the crystal's structure and ground state.", "Learned potentials relaxed some other structures of this formula and put them higher, and DFT didn't calculate them, so one may still be lower."]}, "run_times": {"this_property": ["HSE06 single point with band energies (5 atoms, 100 k-points, bands at 3 k-points): 44 s on 16 vCPUs (Intel Xeon).", "r²SCAN+rVV10 single point with independent-particle optics, 2 runs (5 atoms, 256 k-points): 23 s (1 k-point for the optics, 9 empty bands) and 2.6 min (29 empty bands) on 4 vCPUs.", "Together these used 24 vCPU-minutes."]}}